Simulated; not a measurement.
{"formula": "CaMoO4", "space_group": "C2/m", "property": "band gap", "method": {"name": "HSE06, without phonons or spin–orbit coupling, but for the values that name the coupling", "program": "dft"}, "caution": "The crystal's structure or ground state is in some doubt; see the notes after the results.", "values": {"band_gap_eV": 5.52, "gap_type": "direct", "valence_top_at": "Γ", "conduction_bottom_at": "Γ", "least_direct_gap_eV": 5.52, "band_gap_with_spin_orbit_eV": 5.52}, "measured": ["Measured on CaMoO4 (I41/a): band gap 3.87 eV (powder, optical band gap).", "Measured on CaMoO4 (tetragonal scheelite, I41/a): band gap 4.5 eV (single crystal, optical absorption).", "Measured on CaMoO4 (tetragonal scheelite, I41/a): band gap 3.79 eV (powder, UV-vis diffuse reflectance).", "Measured on CaMoO4 (I41/a): band gap 4.76 eV (single crystal, optical absorption edge)."], "structure": {"cell": {"a": 10.997, "b": 10.059, "c": 7.465, "beta": 103.58}, "sites": [["Ca", "4g", 0, 0.1879, 0], ["Ca", "4i", 0.2117, 0, 0.3663], ["Mo", "4h", 0, 0.25, 0.5], ["Mo", "4i", 0.2684, 0, 0.9029], ["O", "4i", 0.1453, 0, 0.0316], ["O", "4i", 0.202, 0, 0.6658], ["O", "8j", 0.0445, 0.1551, 0.3218], ["O", "8j", 0.1272, 0.3491, 0.6037], ["O", "8j", 0.1418, 0.3566, 0.0397]], "relaxed_in": "r²SCAN", "starting_structure": "a guess, made by putting other elements into another crystal's structure, and relaxing or resizing it with learned potentials"}, "ground_state": {"method": "r²SCAN", "program": "dft", "energy_above_hull_meV_per_atom": 70, "band_gap_eV": 4.42, "magnetic_order": "none"}, "notes_on_the_results": {"notes": ["Spin–orbit coupling doesn't change the gap in r²SCAN on this structure, and so is taken not to change HSE06's.", "The remaining notes are on the crystal's structure and ground state.", "The crystal lies 70 meV per atom above another structure of this formula, a measured one (COD 1570754) in space group I4_1/a."], "on_the_method": {"known_error": "In our tests on 35 oxides of early transition metals to which it gave over 4 eV, HSE06's gap was always wider than the measured one, mostly an edge of absorption, by 1.0 eV on average."}}, "run_times": {"this_property": ["HSE06 single point with band energies (24 atoms, 18 k-points, bands at 2 k-points): 34 s on 16 vCPUs (AMD EPYC).", "r²SCAN+SOC single point with band energies (24 atoms, 24 k-points, with a search for the band edges over many further k-points): 27 s on 16 vCPUs (AMD EPYC).", "Together these used 16 vCPU-minutes.", "Of these, the runs added for a study of the band edges with spin–orbit coupling (methods run: r²SCAN+SOC) used 7.2 vCPU-minutes.", "A calculation may also rest on runs that weren't added for it."]}}